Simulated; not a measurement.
{"material": "amorphous As₁₉Se₈₁", "nominal_atomic_percent": {"As": 19.0, "Se": 81.0}, "how_its_cells_were_made": "A learned potential (a NEP) cooled 6 melts of about 100 atoms (starting temperature 1200 K) at 0.7 K/ps, under 0.3 GPa, and another, PET-MAD, annealed them. VASP, in r²SCAN+rVV10 without spin, then relaxed each glass's atoms and volume at 0 K. The melts were cooled under a load, which was chosen to bring six trial glasses near their measured densities. So fast a quench leaves more disorder than a real glass has, and the composition may really crystallise or unmix.", "cell": "Number 3 of 6. One cell's values scatter about the glass's.", "atoms_in_the_cell": {"As": 20, "Se": 83}, "structure": {"method": "A learned potential's quench, last relaxed in r²SCAN+rVV10 by our DFT code.", "cubic_cell_side_angstrom": 14.528, "positions_angstrom": {"As": [[13.86, 0.76, 1.03], [3.87, 14.43, 12.3], [13.03, 1.31, 11.02], [3.32, 10.17, 5.67], [2.65, 4.86, 5.75], [1.3, 0.39, 8.7], [13.39, 3.64, 13.51], [4.53, 7.18, 7.44], [13.83, 8.34, 9.64], [10.19, 8.92, 0.05], [1.38, 4.03, 9.22], [10.13, 11.7, 6.33], [4.94, 4.67, 9.91], [7.07, 5.09, 0.32], [12.95, 14.12, 6.46], [8.03, 2.89, 10.5], [10.51, 6.24, 7.3], [6.45, 11.59, 6.06], [4.74, 1.07, 2.04], [0.43, 9.51, 3.96]], "Se": [[9.48, 4.71, 0.32], [1.35, 5.81, 7.57], [8.33, 10.14, 11.24], [3.23, 2.02, 3.66], [9.82, 3.37, 3.67], [11.16, 1.69, 2.82], [5.38, 10.38, 0.54], [3.57, 0.33, 5.29], [13.66, 8.48, 12.08], [5.68, 0.68, 6.22], [0.51, 12.47, 14.12], [13.51, 10.48, 2.32], [11.52, 8.98, 9.01], [7.84, 7.62, 5.66], [13.25, 4.23, 1.36], [13.54, 8.6, 0.9], [14.16, 5.17, 10.48], [0.72, 13.51, 6.84], [4.21, 9.62, 9.81], [4.7, 2.31, 9.49], [2.65, 4.05, 1.12], [4.22, 12.04, 6.91], [5.7, 10.29, 4.01], [8.07, 8.49, 1.08], [8.61, 14.41, 7.9], [1.17, 5.32, 3.84], [3.95, 6.82, 5.15], [9.68, 0.17, 10.03], [2.09, 11.29, 3.98], [10.18, 7.12, 9.54], [8.8, 4.37, 7.11], [14.46, 13.97, 10.5], [10.43, 13.35, 4.57], [0.0, 2.6, 2.46], [11.9, 12.36, 7.77], [5.26, 11.48, 10.78], [1.21, 13.89, 1.48], [6.8, 2.4, 12.56], [7.18, 12.77, 8.8], [7.01, 7.32, 13.88], [11.74, 14.43, 12.53], [6.82, 2.1, 2.78], [9.6, 11.95, 12.2], [6.51, 8.57, 7.4], [10.07, 5.41, 12.69], [3.69, 11.1, 13.7], [12.43, 4.9, 7.71], [6.98, 13.74, 4.93], [2.45, 8.67, 11.09], [3.22, 1.99, 11.32], [12.76, 13.15, 4.27], [0.13, 10.6, 9.66], [8.75, 9.4, 4.41], [9.93, 2.67, 6.04], [10.42, 11.05, 1.2], [0.55, 5.16, 12.66], [3.93, 13.35, 10.13], [13.93, 10.28, 5.99], [13.53, 10.84, 11.85], [5.66, 11.96, 2.32], [3.99, 6.04, 1.28], [11.46, 1.44, 9.09], [10.29, 3.57, 11.22], [6.27, 0.14, 12.89], [1.22, 9.39, 7.14], [8.68, 10.85, 9.08], [7.09, 5.1, 10.95], [5.94, 4.14, 3.63], [3.46, 6.92, 12.3], [11.54, 7.52, 1.48], [13.84, 6.46, 4.65], [0.38, 1.81, 13.64], [8.77, 12.07, 14.35], [0.04, 2.36, 8.06], [9.93, 0.38, 1.27], [2.71, 7.46, 14.53], [7.34, 5.76, 2.63], [12.49, 4.67, 5.38], [10.96, 9.67, 5.28], [1.62, 10.57, 0.27], [10.33, 1.47, 13.74], [4.09, 2.47, 0.19], [5.49, 4.98, 7.6]]}}, "density": {"method": "The volume that VASP's r²SCAN+rVV10 gave after the learned potential's quench.", "known_error": "It was about 4% under the measured density in 32 chalcogenide glasses and films.", "g_per_cm3": 4.36}, "thermal_conductivity": {"method": "Calculated by the harmonic theory of Allen and Feldman, in r²SCAN+rVV10 without spin, by our plane-wave PAW DFT code. That relaxed the cell's atoms again at its volume, to 0.003 eV/Å, and found its force constants by perturbation theory, at 300 eV and Γ. They were interpolated to 4×4×4 wavevectors, with the long-ranged forces of the Born charges. A mode's diffusivity sums its couplings to the others by the heat flux, and we gave that sum's delta function a Gaussian's standard deviation of 0.34 meV, which is four spacings of the lower half of the modes. The modes have Bose–Einstein statistics, and the structure is frozen at every temperature. Anharmonicity, the long free paths of sound waves, any electrons' heat and a film's interfaces are left out.", "known_error": "It usually reads low, and it failed its check on changes. For about 35 chalcogenide glasses and films at room temperature, it gave a median of about 0.75 of the measured value, and 0.6 to 1.15 for eight in ten. Most bulk selenides read about 0.7, as did Ge₂Sb₂Te₅, the best-measured film, while one laboratory's films and two Te-rich glasses mostly read high. It followed the changes among bulk Ge–Ga–Se glasses, but among like tellurides it did worse than assuming none. Other temperatures are unchecked, and many such glasses soften or crystallise below 600 K.", "at_300_k_w_per_m_k": 0.144, "along_x_y_and_z_at_300_k_w_per_m_k": [0.15, 0.144, 0.139], "by_temperature_w_per_m_k": {"100 K": 0.132, "150 K": 0.139, "200 K": 0.142, "250 K": 0.144, "300 K": 0.144, "400 K": 0.145, "500 K": 0.146, "600 K": 0.146}}, "dielectric_response": {"method": "Perturbation theory in r²SCAN+rVV10 by our DFT code, on one shifted k-point, with the ions' part from the harmonic modes at Γ. One soft mode can dominate that part in a cell.", "known_error": "These weren't checked against measurements, and defect levels in a quenched cell's gap can inflate them. In 99 chalcogenide cells the electronic constant was a median 6% above that of a method in VASP, and the static one 9%. In this cell, the program warned that the k-points may be too few for this response.", "electronic_dielectric_constant": 8.45, "static_dielectric_constant": 13.4, "mean_born_charges_e": {"As": 1.74, "Se": -0.42}}, "run_times": ["r²SCAN+rVV10 relaxation, perturbation theory with a field and Allen–Feldman sums in our DFT code (103 atoms): 1,652 s on 16 vCPUs (AMD EPYC)."]}